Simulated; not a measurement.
{"formula": "RaCeCuS3", "space_group": "Cmcm", "property": "magnetic ground state among collinear orders", "method": {"name": "r²SCAN+rVV10", "program": "dft", "known_error": "On compounds of Ce, Yb and the actinides in our tests, it told rightly whether a magnet has a net moment or is an antiferromagnet in 29 of 41, and gave moments to 30 of 43 that have no magnetic order."}, "notes": ["The moments are spins alone, and a site's is that within a sphere whose radius is about 0.4 of its atom's shortest bond.", "The values with spin–orbit coupling rest on a further run, with no atom moved and the spins started along c. All the others leave it out. A small change in Ce's spin doesn't show that the coupling matters little.", "Nearly all the compounds of Ra from which the hull is built are copies of like elements' compounds, so a missing competing phase is likelier than usual.", "r²SCAN leaves the 4f electron of trivalent Ce at the Fermi level, which can make an insulator a metal. A partly filled 4f shell has several states in r²SCAN, and a calculation can end in one that is up to 0.1 eV per atom above the lowest.", "Beside the open 4f shell of trivalent Ce, Eu or Yb, the gap in r²SCAN+rVV10 usually opens at the 4f levels, and was 4 to 8 times too narrow in our tests on five oxides.", "The moment on Ce is the spin alone, without the orbital moment, which opposes the spin and is usually larger."], "caution": "Some of these results are doubtful; see the notes after them.", "structure": {"cell": {"a": 4.143, "b": 13.718, "c": 10.631}, "sites": [["Ra", "4c", 0, 0.2581, 0.25], ["Ce", "4a", 0, 0, 0], ["Cu", "4c", 0, 0.5351, 0.25], ["S", "4c", 0, 0.939, 0.25], ["S", "8f", 0, 0.3671, 0.5702]], "relaxed_in": "r²SCAN+rVV10", "starting_structure": "a guess, made by putting other elements into another crystal's structure, with its cell estimated from like compounds, by learned potentials and a fit to DFT's volumes"}, "values": {"magnetic_order": "antiferromagnetic", "kind_of_order_is_decided_in_this_method": false, "net_moment_μB_per_formula_unit": 0.0, "site_moments_μB": {"Ce": [0.99, -0.99]}, "with_spin_orbit": {"sizes_of_spin_moments_μB": {"Ce": 0.98}}, "without_it_on_the_same_k_points": {"sizes_of_spin_moments_μB": {"Ce": 0.99}}, "list_of_orders": [{"order": "the ground state's order (spins opposed in all of the Ce–Ce pairs at 4.14 Å, all at 5.32 Å and half at 7.16 Å)", "energy_meV_per_magnetic_atom": -1.6}, {"order": "spins opposed in none of the Ce–Ce pairs at 4.14 Å, all at 5.32 Å and all at 7.16 Å", "energy_meV_per_magnetic_atom": -0.9}, {"order": "spins opposed in all of the Ce–Ce pairs at 4.14 Å, half at 5.32 Å and half at 7.16 Å", "energy_meV_per_magnetic_atom": -0.8}, {"order": "spins opposed in all of the Ce–Ce pairs at 4.14 Å, none at 5.32 Å and half at 7.16 Å", "energy_meV_per_magnetic_atom": -0.7}, {"order": "parallel spins", "energy_meV_per_magnetic_atom": 0}]}, "ground_state": {"method": "r²SCAN+rVV10", "program": "dft", "energy_above_hull_meV_per_atom": 0}, "notes_on_the_results": {"notes": ["By their coarse meshes of k-points, the list's energies can be several meV off.", "The magnetic order is undecided, since the lowest states are too close to rank with confidence. One of them has a net moment of 1.0 μB per formula unit, and the values are for another. Spins are opposed in all of the Ce–Ce pairs at 4.14 Å and in all at 5.32 Å. The spins form alternating (112) layers, 3.2 Å apart. The pairs that S bridges at over 140° are Ce–S–Ce at 5.32 Å (145°), all opposed.", "This is the lowest state found from ten collinear starts. The list's distances and energies, per Ce, are from rougher runs with fewer k-points, on the structure relaxed from parallel spins. With the full k-points, and relaxed only where that promised a gain, this state lies 0.9 meV per Ce below parallel spins. Relaxing this order promised next to no gain, so its structure is the one to which the parallel start relaxed. The gap depends on the order: in r²SCAN+rVV10 and on the same k-points, another state, with a net moment of 1.0 μB per formula unit, has a gap that is 0.08 eV narrower. The list leaves out further states, from −0.7 up.", "The ground state's band edges weren't searched for again with spin–orbit coupling, so its gap with that may be too wide."]}}